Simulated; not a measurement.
{"series": "WCl3* → WCl2* + Cl*, on the clean faces of conductors", "what_changes": "the face", "about": "These values are gathered from the members' own records, and the series may have further members that aren't given here. A pair of members is compared in the methods that have both. The methods disagree on it if two put it in opposite orders, each by more than any stated margin, and it's otherwise too close to tell if one is within that margin. Signs are counted likewise. A percentage is null where the mean size is within the margin. Agreement between methods doesn't show that they're right.", "quantities": [{"quantity": "the reaction's energy, in eV", "methods_and_checks": ["Plane-wave PAW DFT. rev-vdW-DF2 made the structures and vibrations, from starts that learned potentials proposed, and r²SCAN+rVV10, optB88-vdW and RPBE are single points on those structures. optB88-vdW is close kin to rev-vdW-DF2, so their agreement shows little, and RPBE has no dispersion, so it binds large fragments too weakly. A star marks what is adsorbed. Each fragment is alone in its cell on a clean face, where a film that grows is crowded and rough. Energies are electronic, with no zero-point energy unless they say so. Against 9 binding energies of H, O and small molecules on Ru, Rh and Ir, derived from measurements, the mean absolute error was 0.33 eV (29% of the mean size) in rev-vdW-DF2, 0.49 (43%) in r²SCAN+rVV10, 0.33 (29%) in optB88-vdW and 0.29 (25%) in RPBE. In rev-vdW-DF2, all of them were too strong. RPBE's error is mostly that of NH₃ and two alkanes, which it binds too weakly or not at all. In rev-vdW-DF2, 7 differences between them of over 0.2 eV (0.61 on average) were 25% off, and 100% had the right sign. So rev-vdW-DF2 missed our pass mark (0.2 eV and 25%, with differences under 50% off and 85% right in sign). Trends between faces are barely tested. No measured case had a halogen, a precursor or a large ligand, or was on Mo or a compound. In all 26 whole reactions that were checked against tabulated enthalpies (of metal halides, carbonyls and RuO₄), all four methods put the way from the gaseous precursor to the film too far uphill, by a mean 1.6 to 1.9 eV a molecule (47% to 57% of the mean size). Their spread doesn't show this error, and how it's shared among the steps is unknown."], "members": [{"member": "W(110)", "rev-vdW-DF2": -0.89, "r²SCAN+rVV10": -1.0, "optB88-vdW": -0.84, "RPBE": -0.68}, {"member": "tetragonal WSi₂(112)", "rev-vdW-DF2": -0.4, "r²SCAN+rVV10": -0.47, "optB88-vdW": -0.42, "RPBE": -0.6}], "agreement": {"margin": 0.05, "all methods but RPBE": {"on_each_member's_sign": {"agree": 2, "disagree": 0}, "on_each_pair's_order": {"agree": 1, "disagree": 0}}, "all methods": {"on_each_member's_sign": {"agree": 2, "disagree": 0}, "on_each_pair's_order": {"agree": 1, "disagree": 0}}, "r²SCAN+rVV10 against rev-vdW-DF2": {"on_each_member's_sign": {"agree": 2, "disagree": 0}, "on_each_pair's_order": {"agree": 1, "disagree": 0}, "mean_difference": -0.09, "mean_absolute_difference_as_percent_of_the_mean_size": 14.0, "mean_absolute_difference_in_changes_between_members_as_percent_of_their_mean_size": 8.2}, "optB88-vdW against rev-vdW-DF2": {"on_each_member's_sign": {"agree": 2, "disagree": 0}, "on_each_pair's_order": {"agree": 1, "disagree": 0}, "mean_difference": 0.015, "mean_absolute_difference_as_percent_of_the_mean_size": 5.4, "mean_absolute_difference_in_changes_between_members_as_percent_of_their_mean_size": 14.3}, "RPBE against rev-vdW-DF2": {"on_each_member's_sign": {"agree": 2, "disagree": 0}, "on_each_pair's_order": {"agree": 1, "disagree": 0}, "mean_difference": 0.005, "mean_absolute_difference_as_percent_of_the_mean_size": 31.8, "mean_absolute_difference_in_changes_between_members_as_percent_of_their_mean_size": 83.7}}}, {"quantity": "the barrier, as the rise from the reactants to the highest of them, the top and the products, in eV", "methods_and_checks": ["Plane-wave PAW DFT. rev-vdW-DF2 made the structures and vibrations, from starts that learned potentials proposed, and r²SCAN+rVV10, optB88-vdW and RPBE are single points on those structures. optB88-vdW is close kin to rev-vdW-DF2, so their agreement shows little, and RPBE has no dispersion, so it binds large fragments too weakly. A star marks what is adsorbed. Each fragment is alone in its cell on a clean face, where a film that grows is crowded and rough. Energies are electronic, with no zero-point energy unless they say so. Against 15 barriers of small molecules on Ru, Rh, Ir and NiAl, derived from measurements (three are those of functionals that match molecular beams, one of them RPBE), the mean absolute error was 0.41 eV (46% of the mean size) in rev-vdW-DF2, 0.50 (55%) in r²SCAN+rVV10, 0.35 (39%) in optB88-vdW and 0.16 (18%) in RPBE. On average rev-vdW-DF2 put the 7 from the gas 0.56 eV (77%) too low, the 5 splittings on the surface 0.29 eV (31%) too low and the 3 recombinations 0.28 eV (22%) too high. In rev-vdW-DF2, 29 differences between them of over 0.2 eV (0.87 on average) were 58% off, and 86% had the right sign. So rev-vdW-DF2 missed our pass mark (0.2 eV and 25%, with differences under 50% off and 85% right in sign). RPBE met it. Trends between faces are barely tested. No measured case had a halogen, a precursor or a large ligand, or was on Mo or a silicide. In all 26 whole reactions that were checked against tabulated enthalpies (of metal halides, carbonyls and RuO₄), all four methods put the way from the gaseous precursor to the film too far uphill, by a mean 1.6 to 1.9 eV a molecule (47% to 57% of the mean size). Their spread doesn't show this error, and how it's shared among the steps is unknown."], "members": [{"member": "W(110)", "note": "The saddle's mode hardly changes the reacting W–Cl distance, so it's mainly another motion, such as a turn, a slide or an approach to the slab.", "rev-vdW-DF2": 0.41, "r²SCAN+rVV10": 0.43, "optB88-vdW": 0.41, "RPBE": 0.56}, {"member": "tetragonal WSi₂(112)", "rev-vdW-DF2": 0.01, "r²SCAN+rVV10": 0.02, "optB88-vdW": 0.0, "RPBE": 0.0}], "agreement": {"margin": 0.05, "all methods but RPBE": {"on_each_member's_sign": {"agree": 1, "disagree": 0, "too_close_to_tell": 1}, "on_each_pair's_order": {"agree": 1, "disagree": 0}}, "all methods": {"on_each_member's_sign": {"agree": 1, "disagree": 0, "too_close_to_tell": 1}, "on_each_pair's_order": {"agree": 1, "disagree": 0}}, "r²SCAN+rVV10 against rev-vdW-DF2": {"on_each_member's_sign": {"agree": 1, "disagree": 0, "too_close_to_tell": 1}, "on_each_pair's_order": {"agree": 1, "disagree": 0}, "mean_difference": 0.015, "mean_absolute_difference_as_percent_of_the_mean_size": 7.1, "mean_absolute_difference_in_changes_between_members_as_percent_of_their_mean_size": 2.5}, "optB88-vdW against rev-vdW-DF2": {"on_each_member's_sign": {"agree": 1, "disagree": 0, "too_close_to_tell": 1}, "on_each_pair's_order": {"agree": 1, "disagree": 0}, "mean_difference": -0.005, "mean_absolute_difference_as_percent_of_the_mean_size": 2.4, "mean_absolute_difference_in_changes_between_members_as_percent_of_their_mean_size": 2.5}, "RPBE against rev-vdW-DF2": {"on_each_member's_sign": {"agree": 1, "disagree": 0, "too_close_to_tell": 1}, "on_each_pair's_order": {"agree": 1, "disagree": 0}, "mean_difference": 0.07, "mean_absolute_difference_as_percent_of_the_mean_size": 38.1, "mean_absolute_difference_in_changes_between_members_as_percent_of_their_mean_size": 40.0}}}]}